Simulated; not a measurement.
{"material": "Al0.67Sc0.33N with As on 2.08% of the anion sites, stress-free", "series": ["Wurtzites with 1 As on anion sites, in a cell of 48 formula units, stress-free: the host changes", "Al0.67Sc0.33N with n As on anion sites, in a cell of 48 formula units, stress-free: the number n changes"], "method": "Plane-wave PAW DFT in our DFT code, with static nuclei, in a neutral periodic cell of 48 formula units, Al32Sc16N47As. Structures were searched with the learned potential PET-MAD, which also proposed the steps, and relaxed on r²SCAN+rVV10's forces at the k-point (¼, ¼, ¼). Values in r²SCAN, PBEsol and LDA are each relaxed again in that functional, on its own lattice, and HSE06's are single points on the r²SCAN+rVV10 structures. Energies, gaps and charges are taken on four k-points that include Γ, after a search for lower electronic states, which also tries spin in the main method, and in the others if the gap is narrow. A gap is between the last filled and the first empty level there, a defect's included. The smooth cutoff is centred at 570 eV, or 510 eV in HSE06. The cell's size and c/a are free, and it keeps its hexagonal or cubic shape. The cations are in one fixed quasi-random arrangement. Coordinations are Hoppe's effective ones, with their weighted bond lengths. PET-MAD tried each compensating vacancy or guest anion on each site in turn, separately in each stress-free phase. The layered structure is the wurtzite's own cell, relaxed with each column's mean buckling held at zero, so it needn't be a minimum. Rock salt and zinc blende have a quasi-random arrangement of their own. Two cells' levels are lined up by the mean electrostatic potential at their N atoms. There is no vibrational, surface or interface energy.", "known_errors": ["The checks against measurements give mean differences, for r²SCAN+rVV10 unless another method is named. Our marks were set beforehand. A value's is in brackets, and changes between compositions or stresses have to be within 50% of their size, with 80% going the right way.", "The lattice constant a, against AlScN and GaScN films: 0.8% off on 13 values (mark 1%); the changes are 31% off; 9 of 9 go the right way. This met our marks.", "The ratio c/a, against AlScN, AlBN, GaScN and ZnMgO films: 0.9% off on 20 values (mark 1.5%); the changes are 33% off; 12 of 12 go the right way. This met our marks.", "The HSE06 gap, against AlScN, AlBN, AlYN and ZnMgO films: 12% off on 13 values (mark 10%); the changes are 39% off; 7 of 8 go the right way. This missed our marks.", "The dopant's share past which rock salt is lower than wurtzite, against where it first appears in films: 33% off on 4 values (mark 25%). This missed our marks. It's 49% against 35 to 40% in AlScN, 37% against 58% in ZnMgO, and 19% against 30% in AlCrN.", "Other dopants weren't checked, nor the effects of vacancies or strain.", "VASP's r²SCAN+rVV10 differs by 1% on 7 energies (of 339 meV per formula unit on average).", "In undoped crystals, on 33 energies (of 350 meV per formula unit on average), the differences from the RPA are 3% for r²SCAN+rVV10, 5% for r²SCAN, 9% for PBEsol, 6% for LDA and 4% for HSE06.", "A doped cell's stress-free phases are searched twice, the second time harder. So a lower form may remain.", "Another quasi-random arrangement of the dopants changed 36 energies between phases by 5% on average, and 27 meV per formula unit at most."], "energy_over_the_wurtzite_phase_meV_per_formula_unit": {"layered hexagonal (held flat)": {"r²SCAN+rVV10": 126.6, "r²SCAN": 136.2, "PBEsol": 90.6, "LDA": 83.3, "HSE06": 126.1, "methods_agree_on_the_sign": "yes"}, "rock salt": {"r²SCAN+rVV10": 162.5, "r²SCAN": 206.4, "PBEsol": 84.4, "LDA": 63.5, "HSE06": 171.3, "methods_agree_on_the_sign": "yes"}, "zinc blende": {"r²SCAN+rVV10": 106.0, "r²SCAN": 104.3, "PBEsol": 101.3, "LDA": 106.2, "HSE06": 108.7, "methods_agree_on_the_sign": "yes"}}, "lowest_of_these": {"r²SCAN+rVV10": "wurtzite", "r²SCAN": "wurtzite", "PBEsol": "wurtzite", "LDA": "wurtzite", "HSE06": "wurtzite"}, "changes": {"from": "AlN with Sc on 33.3% of the cation sites, stress-free", "the layered hexagonal (held flat) phase's energy over the wurtzite phase's, in meV per formula unit": {"r²SCAN+rVV10": 51.0, "r²SCAN": 49.9, "PBEsol": 49.9, "LDA": 52.3, "HSE06": 52.0, "methods_agree_on_the_sign": "yes"}, "the rock salt phase's energy over the wurtzite phase's, in meV per formula unit": {"r²SCAN+rVV10": 60.6, "r²SCAN": 59.0, "PBEsol": 58.0, "LDA": 60.2, "HSE06": 62.3, "methods_agree_on_the_sign": "yes"}, "the zinc blende phase's energy over the wurtzite phase's, in meV per formula unit": {"r²SCAN+rVV10": 2.4, "r²SCAN": 2.2, "PBEsol": 2.4, "LDA": 3.0, "HSE06": 1.8, "methods_agree_on_the_sign": "too close to tell"}, "the wurtzite phase's gap, in eV": {"r²SCAN+rVV10": -0.77, "r²SCAN": -0.79, "PBEsol": -0.7, "LDA": -0.72, "HSE06": -0.9, "methods_agree_on_the_sign": "yes"}, "the wurtzite phase's last filled and first empty levels, in eV": {"HSE06": [0.7, -0.2]}}, "phases": {"wurtzite": {"search": "PET-MAD relaxed 91 starts, of which 91 kept this phase, and r²SCAN+rVV10 refined 2.", "r²SCAN+rVV10": {"a_A": 3.282, "c_A": 5.009, "c_over_a": 1.526, "mean_u": 0.3964, "least_and_most_buckling_of_a_column_A": [0.11, 0.63], "volume_per_cation_site_A3": 23.36, "by_element": {"Al": {"coordination": 3.9, "bond_A": 1.908, "bader_charge_e": 2.49}, "Sc": {"coordination": 4.0, "bond_A": 2.086, "bader_charge_e": 1.88}, "N": {"coordination": 3.8, "bond_A": 1.948, "bader_charge_e": -2.29}, "As": {"coordination": 4.1, "bond_A": 2.383, "bader_charge_e": -2.14}}}, "r²SCAN": {"a_A": 3.284, "c_A": 5.026}, "PBEsol": {"a_A": 3.287, "c_A": 4.992}, "LDA": {"a_A": 3.263, "c_A": 4.939}, "gap_eV": {"r²SCAN+rVV10": 2.93, "r²SCAN": 2.96, "PBEsol": 2.49, "LDA": 2.42, "HSE06": 3.68}, "lowest_sites_found": [{"what": "As", "bonded_sites": ["Al", "Al", "Al", "Sc"]}]}, "layered hexagonal (held flat)": {"r²SCAN+rVV10": {"a_A": 3.438, "c_A": 4.349, "c_over_a": 1.265, "mean_u": 0.5, "least_and_most_buckling_of_a_column_A": [0.0, 0.0], "volume_per_cation_site_A3": 22.26, "by_element": {"Al": {"coordination": 4.3, "bond_A": 1.969, "bader_charge_e": 2.5}, "Sc": {"coordination": 4.7, "bond_A": 2.117, "bader_charge_e": 1.88}, "N": {"coordination": 4.4, "bond_A": 2.009, "bader_charge_e": -2.3}, "As": {"coordination": 5.0, "bond_A": 2.319, "bader_charge_e": -2.11}}}, "r²SCAN": {"a_A": 3.443, "c_A": 4.358}, "PBEsol": {"a_A": 3.445, "c_A": 4.333}, "LDA": {"a_A": 3.418, "c_A": 4.29}, "gap_eV": {"r²SCAN+rVV10": 1.46, "r²SCAN": 1.49, "PBEsol": 1.05, "LDA": 0.93, "HSE06": 2.25}, "last_filled_and_first_empty_levels'_shifts_from_the_wurtzite_phase_eV": {"HSE06": [1.05, -0.37]}}, "rock salt": {"search": "PET-MAD relaxed 91 starts, of which 91 kept this phase, and r²SCAN+rVV10 refined 18.", "r²SCAN+rVV10": {"a_A": 4.245, "volume_per_cation_site_A3": 19.13, "by_element": {"Al": {"coordination": 5.6, "bond_A": 2.06, "bader_charge_e": 2.52}, "Sc": {"coordination": 5.8, "bond_A": 2.177, "bader_charge_e": 1.89}, "N": {"coordination": 5.6, "bond_A": 2.092, "bader_charge_e": -2.31}, "As": {"coordination": 5.7, "bond_A": 2.36, "bader_charge_e": -2.16}}}, "r²SCAN": {"a_A": 4.252}, "PBEsol": {"a_A": 4.243}, "LDA": {"a_A": 4.207}, "gap_eV": {"r²SCAN+rVV10": 1.56, "r²SCAN": 1.59, "PBEsol": 1.09, "LDA": 1.01, "HSE06": 2.29}, "last_filled_and_first_empty_levels'_shifts_from_the_wurtzite_phase_eV": {"HSE06": [0.68, -0.71]}, "lowest_sites_found": [{"what": "As", "bonded_sites": ["Al", "Al", "Al", "Al", "Sc", "Sc"]}]}, "zinc blende": {"search": "PET-MAD relaxed 91 starts, of which 91 kept this phase, and r²SCAN+rVV10 refined 4.", "r²SCAN+rVV10": {"a_A": 4.555, "volume_per_cation_site_A3": 23.63, "by_element": {"Al": {"coordination": 3.9, "bond_A": 1.912, "bader_charge_e": 2.48}, "Sc": {"coordination": 4.0, "bond_A": 2.081, "bader_charge_e": 1.87}, "N": {"coordination": 3.8, "bond_A": 1.951, "bader_charge_e": -2.27}, "As": {"coordination": 4.0, "bond_A": 2.322, "bader_charge_e": -2.27}}}, "r²SCAN": {"a_A": 4.562}, "PBEsol": {"a_A": 4.557}, "LDA": {"a_A": 4.519}, "gap_eV": {"r²SCAN+rVV10": 2.48, "r²SCAN": 2.51, "PBEsol": 2.03, "LDA": 2.01, "HSE06": 3.06}, "last_filled_and_first_empty_levels'_shifts_from_the_wurtzite_phase_eV": {"HSE06": [-0.03, -0.65]}, "lowest_sites_found": [{"what": "As", "bonded_sites": ["Al", "Al", "Al", "Al"]}]}}, "r²SCAN+rVV10_structure_of_the_wurtzite_phase": {"cell_A": [[9.845, 0.0, 0.0], [0.0, 11.368, 0.0], [0.0, 0.0, 10.019]], "fractional_positions": {"Al": "0.9982 0.0095 0.0005; 0.1647 0.2466 0.0006; 0.9975 0.1614 0.2515; 0.9919 0.0079 0.5059; 0.1475 0.2579 0.5038; 0.9935 0.1704 0.7549; 0.1608 0.4155 0.7566; 0.9893 0.6678 0.2615; 0.1353 0.9126 0.2640; 0.9890 0.4960 0.5128; 0.9949 0.6691 0.7472; 0.1523 0.9179 0.7419; 0.3303 0.1936 0.2726; 0.5088 0.4128 0.2606; 0.5142 0.2516 0.5012; 0.3390 0.4969 0.0096; 0.5078 0.7450 0.9992; 0.5383 0.9047 0.2692; 0.5160 0.7451 0.5080; 0.5130 0.9077 0.7393; 0.8304 0.2449 0.0009; 0.6696 0.1610 0.2598; 0.6778 0.9991 0.5071; 0.8322 0.2479 0.5070; 0.6733 0.1643 0.7504; 0.8304 0.4117 0.7528; 0.6609 0.4949 0.9996; 0.8391 0.9205 0.2597; 0.6776 0.5007 0.5087; 0.8302 0.7511 0.5097; 0.6745 0.6656 0.7540; 0.8378 0.9226 0.7498", "Sc": "0.1567 0.4192 0.2392; 0.9931 0.4988 0.9835; 0.1602 0.7574 0.0055; 0.1585 0.7488 0.4906; 0.3332 0.9974 0.9441; 0.4955 0.2510 0.0026; 0.3377 0.9970 0.4821; 0.3277 0.1734 0.7202; 0.5051 0.4187 0.7425; 0.3428 0.6749 0.2414; 0.3316 0.4950 0.4884; 0.3328 0.6686 0.7507; 0.6665 0.9986 0.9992; 0.8304 0.4082 0.2492; 0.8331 0.7571 0.9923; 0.6790 0.6614 0.2482", "N": "0.9937 0.0019 0.1938; 0.1611 0.2409 0.1942; 0.9933 0.1678 0.4432; 0.1429 0.4159 0.4463; 0.9960 0.0090 0.6931; 0.1410 0.2603 0.6914; 0.9980 0.1723 0.9459; 0.1785 0.4113 0.9541; 0.9873 0.5161 0.1894; 0.1484 0.7521 0.2223; 0.9788 0.6554 0.4530; 0.1458 0.9264 0.4502; 0.9957 0.4998 0.7098; 0.1524 0.7552 0.6999; 0.9998 0.6697 0.9328; 0.1460 0.9254 0.9307; 0.5038 0.2507 0.2174; 0.3289 0.1904 0.4658; 0.5211 0.4136 0.4538; 0.3346 0.9846 0.7036; 0.5190 0.2439 0.6893; 0.3204 0.1769 0.9276; 0.4970 0.4252 0.9482; 0.3471 0.4914 0.2078; 0.5199 0.7595 0.1875; 0.3504 0.6754 0.4526; 0.5275 0.9056 0.4564; 0.3175 0.4937 0.6953; 0.5178 0.7462 0.6943; 0.3406 0.6618 0.9700; 0.5090 0.8963 0.9261; 0.6794 0.9998 0.2106; 0.8322 0.2323 0.1911; 0.6719 0.1622 0.4498; 0.8322 0.4109 0.4595; 0.6728 0.0006 0.6972; 0.8324 0.2484 0.6967; 0.6719 0.1702 0.9387; 0.8153 0.4049 0.9443; 0.6574 0.4890 0.1883; 0.8463 0.7632 0.2013; 0.6741 0.6629 0.4562; 0.8380 0.9163 0.4522; 0.6844 0.5075 0.6961; 0.8333 0.7558 0.7028; 0.6615 0.6555 0.9454; 0.8453 0.9304 0.9363", "As": "0.3411 0.9986 0.2010"}}, "run_times": ["one phase's search with PET-MAD, and its r²SCAN+rVV10 relaxations in our DFT code, 6 runs (96 atoms): 213 to 1,257 s each on 8 vCPUs (AMD EPYC, AMD EPYC 9755).", "one route's r²SCAN+rVV10 relaxations and elastic bands in our DFT code, with starts and steps from PET-MAD (96 atoms): 905 s on 8 vCPUs (AMD EPYC 9755).", "r²SCAN+rVV10 single points in our DFT code, with a search for lower electronic states and Bader charges (96 atoms): 800 s on 8 vCPUs (AMD EPYC 9755).", "the phases, bands and saddle relaxed again in r²SCAN, in our DFT code, with steps from PET-MAD (96 atoms): 511 s on 8 vCPUs (AMD EPYC 9755).", "r²SCAN single points in our DFT code, with a search for lower electronic states (96 atoms): 309 s on 8 vCPUs (AMD EPYC 9755).", "the phases, bands and saddle relaxed again in PBEsol, in our DFT code, with steps from PET-MAD (96 atoms): 539 s on 8 vCPUs (AMD EPYC 9755).", "PBEsol single points in our DFT code, with a search for lower electronic states (96 atoms): 85 s on 8 vCPUs (AMD EPYC 9755).", "the phases, bands and saddle relaxed again in LDA, in our DFT code, with steps from PET-MAD (96 atoms): 429 s on 8 vCPUs (AMD EPYC 9755).", "LDA single points in our DFT code, with a search for lower electronic states (96 atoms): 101 s on 8 vCPUs (AMD EPYC 9755).", "HSE06 single points in our DFT code, with a search for lower electronic states (96 atoms): 36 s on one H100."]}